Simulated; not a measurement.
{"formula": "CsH", "space_group": "Fm-3m", "property": "the elastic constants, and the bulk, shear and Young's moduli, in a hybrid", "method": {"name": "small strains in a hybrid, starting from the crystal as relaxed in r²SCANh", "program": "dft", "run_in": "r²SCANh", "as_run": ["The DFT code strained the relaxed crystal in r²SCANh. Its stresses are corrected for a coarse k-mesh by runs of r²SCAN."], "in_general": "The crystal is strained slightly along each independent direction, in the hybrid that relaxed it and its own magnetic order. Each cell's atoms are relaxed on a coarse k-mesh, and r²SCAN's change of stress on a fine one corrects for that, except in a magnetic or correlated insulator, or where a strain nearly closes r²SCAN's gap. The moduli are Hill's means at 0 K. The DFT code relaxes the crystal and each strained cell's atoms, and gives the stresses. Our own scripts combine them and fit the constants."}, "notes": ["The DFT code strained the relaxed crystal in r²SCANh. Its stresses are corrected for a coarse k-mesh by runs of r²SCAN."], "values": {"bulk_modulus_in_GPa": 10, "shear_modulus_in_GPa": 7, "Young's_modulus_in_GPa": 16}, "structure": {"cell": {"a": 6.376}, "sites": [["Cs", "4a", 0, 0, 0], ["H", "4b", 0.5, 0.5, 0.5]], "relaxed_in": "r²SCANh", "starting_structure": "a measured one from the Crystallography Open Database"}, "notes_on_the_results": {"notes": ["Elastic constants in GPa (atoms relaxed under strains of about 1%): C₁₁ = 24.7, C₁₂ = 2.3, C₄₄ = 4.7.", "A polycrystal, by Hill's mean: bulk modulus 9.8 GPa, shear modulus 6.7 GPa, Young's modulus 16.4 GPa, Poisson's ratio 0.22.", "Held at the hybrid's lattice and not its own, and with its atoms relaxed, r²SCAN gives a bulk modulus of 9.7 GPa and a shear modulus of 6.7 GPa."]}, "run_times": {"this_calculation": ["r²SCAN relaxation in a fixed cell for the elastic constants, 3 runs (2 atoms, 7×7×7 k-mesh, 1 step): 3 to 5 s each on 4 vCPUs (Intel Xeon), summing to 13 s.", "r²SCANh relaxation in a fixed cell for the elastic constants, 2 runs (2 atoms, 4×4×4 k-mesh, 1 step): 3 s each on 16 vCPUs (AMD EPYC).", "r²SCAN single point for the elastic constants, 4 runs (2 atoms): from 3 s (4×4×4 k-mesh) to 4 s (7×7×7 k-mesh) on 4 vCPUs (Intel Xeon), summing to 13 s.", "Together these used 3.3 vCPU-minutes."]}}